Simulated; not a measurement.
{"formula": "LaScSb", "space_group": "I4/mmm", "property": "magnetic moments under pressure", "method": {"name": "r²SCAN+rVV10, from cells of slightly less and more volume with the shape and atoms relaxed, at 0 K", "program": "dft", "known_error": "In our tests of r²SCAN on three strongly magnetic metals, the net moment's fall with pressure was within 12% of the measured one in two of them, but three times too small in YFe₂, and in 29 crystals whose d ln m/d ln V was 1 or more, another meta-GGA found no magnetic order in half, and typically differed by a factor of two in the rest."}, "notes": ["The values leave out spin–orbit coupling.", "The remaining notes are on the crystal's structure and ground state.", "r²SCAN+rVV10 can give a metal moments that are too large, or that the real one lacks, and can choose the wrong order."], "caution": "Some of these results are doubtful; see the notes after them.", "structure": {"cell": {"a": 4.483, "c": 17.101}, "sites": [["La", "4e", 0, 0, 0.1767], ["Sc", "4c", 0, 0.5, 0], ["Sb", "4e", 0, 0, 0.3778]], "relaxed_in": "r²SCAN+rVV10", "starting_structure": "a calculated one from the Materials Project"}, "values": {"log_moment_slope_with_log_volume": null, "hydrostatic_bulk_modulus_GPa": 64.6}, "ground_state": {"method": "r²SCAN+rVV10", "program": "dft", "energy_above_hull_meV_per_atom": 0, "magnetic_order": "ferromagnetic"}, "notes_on_the_results": {"notes": ["With 2% less and more volume (steps of 0.02 in ln V), and the shape and atoms relaxed, in the same magnetic order, the pressure changes by +1.34 and −1.24 GPa, which is a bulk modulus of 64.6 GPa. Each 1% of volume changes a by 0.34% and c by 0.32%.", "Its elastic constants didn't settle whether the structure is mechanically stable, and these results are for it with its symmetry kept.", "The remaining notes are on the crystal's structure and ground state.", "Learned potentials relaxed some other structures of this formula and put them higher, and DFT didn't calculate them, so one may still be lower.", "Spin–orbit coupling's changes are from two runs, with it and without it. The run with it is a repeat from larger moments, since a first one ended in another state. The run without it has the ground state's energy to within 3 meV per atom, and no repeat with it ended clearly lower, though a few starts can't rule out a lower state. The first runs, with the coupling and without it, were on the DFT code, and the repeats on 0.2.0."]}, "run_times": {"this_property": ["r²SCAN+rVV10 relaxation in a fixed cell, 5 runs (6 atoms, 512 k-points, spin-polarised): from 14 s (2 steps) to 19 s (3 steps) on 16 vCPUs (AMD EPYC), summing to 85 s."]}}